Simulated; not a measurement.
{"material": "amorphous Hf₀.₈Al₀.₂O₁.₉ on monolayer MoSe₂", "family": "amorphous insulators on monolayer channels", "design": {"channel": "MoSe2", "host": "Hf", "guest": "Al", "share": 0.2, "nitrogen": 0}, "what": "one periodic stack of amorphous Hf₀.₈Al₀.₂O₁.₉ and monolayer MoSe₂, with two interfaces", "formula": "Al8Hf32Mo12H8O80Se24", "method": "A stack is periodic, with one perfect trigonal prismatic sheet of 12 formula units between the two faces of a film of the insulator. The film was melted and quenched alone by the learned potential PET-MAD, with every mass set to 25 u, and four hydrogens on each face, which extra anions balance (two H₂O in an oxide). Restraints kept it within 21 Å, the anions apart, and each hydrogen on an anion near its face. That potential, with D3's dispersion, laid the sheet on the film and set the stack's height. Then r²SCAN+rVV10 relaxed its atoms for up to about eight steps at Γ, and r²SCAN at one other k-point lined up the sheet and the film's middle by the potentials at their atoms. The insulator's edges are medians over 6 cells of the glass alone, which PET-MAD quenched and r²SCAN relaxed. They are from PBE0 with 1/ε∞ of exact exchange, in one snapshot of PET-MAD's zero-point and 300 K vibrations. The sheet is cut from the 2H crystal, as r²SCAN+rVV10 relaxes that. Its edges are the free sheet's in HSE06, each moved as spin–orbit coupling moves r²SCAN's. The code is our DFT code, but for the crystal, the spin–orbit shifts and the glass's ε∞, which are VASP's.", "check_against_measurements": {"summary": "This method failed its check, against 20 barriers for holes by photoemission on MoS₂ and WS₂ of one or more layers. A change of insulator was 1.31 eV off (root mean square), where 0.5 was allowed and predicting no change gives 1.28. The values were 1.0 eV off, and the worst, one each of TiO₂ and ZnO, 2.5 eV. Three changes of channel on silica were 0.95 eV off, against 0.57. Six conduction edges by internal photoemission were from 0.4 eV too low to 1.4 eV too high. These figures are from before hydrogen was tethered to the anions in the melt. The channel's gap, which the barrier for electrons subtracts, is unchecked, as are the density, the permittivity and the bonds.", "properties": {}}, "caveats": ["The barriers rest on the dipoles of the film's faces, which the potential and the assumed amount of hydrogen set, and the standard errors leave that out. The potential feels no long-range field, and nothing keeps a film unpolarised. So a stack's barriers are for the film's middle, between faces whose own can differ by 2 eV. An insulator that is grown on a sheet may meet it quite differently, and its screening of the sheet's gap isn't included.", "A stack has a gap if r²SCAN gives it over 0.3 eV at its one k-point. The others are averaged in, and the mean is unsound if they are the majority.", "By our own rule, a cell is partly crystallised if its cations' strongest Bragg peak is over half a perfect crystal's. Glassy ones have 0.15 to 0.4 of it, and some lie between.", "The hybrid's gaps of these glasses can miss those of real films by about 2 eV either way. Silica's is 9.9 eV against a measured 8.9 (Afanas'ev and Stesmans, 2000).", "The quick quench leaves defects in some films, such as molecules of water, or silicon with under four anions."], "this_stack": {"electron_barrier_ev": 2.072, "hole_barrier_ev": 2.519, "r2scan_gap_at_one_k_point_ev": 2.002}, "mean_of_all_stacks": {"electron_barrier_ev": 1.876, "hole_barrier_ev": 2.715, "percent_with_a_gap": 100.0}, "partly_crystallised": false, "strongest_bragg_peak_of_the_cations": 0.437, "closest_pair_across_without_hydrogen": {"atoms": "Se–O", "angstrom": 2.93}, "hydrogens_on_no_anion": 0, "oxygens_with_two_or_more_hydrogens": 0, "quench_ps": 13.8, "structure_from_learned_potential": {"lattice_angstrom": [[11.46, 0.0, 0.0], [-5.73, 9.924, 0.0], [0.0, 0.0, 24.37]], "sites_fractional": [["Mo", 0.17, 0.6712, 0.0649], ["Se", 0.836, 0.3371, 0.9967], ["Se", 0.8359, 0.3368, 0.1324], ["Mo", 0.336, 0.0045, 0.0646], ["Se", 0.0017, 0.6686, 0.9977], ["Se", 0.0024, 0.6716, 0.1324], ["Mo", 0.1695, 0.1709, 0.0643], ["Se", 0.8364, 0.8369, 0.9956], ["Se", 0.8357, 0.8377, 0.13], ["Mo", 0.3371, 0.5045, 0.0644], ["Se", 0.0034, 0.1717, 0.996], ["Se", 0.0012, 0.1689, 0.1313], ["Mo", 0.5038, 0.8378, 0.0643], ["Se", 0.1698, 0.5047, 0.9968], ["Se", 0.17, 0.5045, 0.132], ["Mo", 0.5029, 0.3377, 0.0646], ["Se", 0.1703, 0.0051, 0.9963], ["Se", 0.1689, 0.0042, 0.1324], ["Mo", 0.6684, 0.6696, 0.0636], ["Se", 0.3367, 0.3377, 0.9966], ["Se", 0.3359, 0.3374, 0.1324], ["Mo", 0.8352, 0.0043, 0.0632], ["Se", 0.5025, 0.6709, 0.996], ["Se", 0.5037, 0.6713, 0.1322], ["Mo", 0.6695, 0.1699, 0.0643], ["Se", 0.336, 0.8377, 0.997], ["Se", 0.3371, 0.8383, 0.1326], ["Mo", 0.8347, 0.5029, 0.0648], ["Se", 0.5027, 0.1707, 0.9967], ["Se", 0.5033, 0.1709, 0.1323], ["Mo", 0.0037, 0.8383, 0.0639], ["Se", 0.6693, 0.5028, 0.9961], ["Se", 0.6691, 0.5045, 0.1324], ["Mo", 0.0026, 0.337, 0.0645], ["Se", 0.6683, 0.0039, 0.9956], ["Se", 0.6701, 0.004, 0.1322], ["O", 0.0118, 0.315, 0.2393], ["O", 0.2536, 0.8543, 0.7815], ["O", 0.2359, 0.6591, 0.4213], ["O", 0.0154, 0.2787, 0.6526], ["O", 0.047, 0.719, 0.4679], ["O", 0.7706, 0.978, 0.4836], ["O", 0.6566, 0.4996, 0.6071], ["O", 0.2347, 0.5602, 0.6707], ["O", 0.4818, 0.9384, 0.8621], ["Hf", 0.0829, 0.4689, 0.613], ["Al", 0.1128, 0.5958, 0.3715], ["O", 0.5677, 0.165, 0.3201], ["Hf", 0.85, 0.5913, 0.4369], ["O", 0.6868, 0.0762, 0.3955], ["Hf", 0.718, 0.8791, 0.5638], ["O", 0.6996, 0.2407, 0.6632], ["O", 0.1941, 0.3025, 0.7441], ["O", 0.1175, 0.4619, 0.3389], ["Hf", 0.2934, 0.2442, 0.6965], ["Al", 0.6533, 0.28, 0.4942], ["O", 0.1464, 0.8435, 0.8879], ["Hf", 0.931, 0.0746, 0.647], ["O", 0.9384, 0.5401, 0.3766], ["O", 0.4446, 0.7825, 0.6484], ["O", 0.848, 0.2933, 0.3259], ["Hf", 0.0668, 0.8023, 0.8138], ["O", 0.8463, 0.2983, 0.7579], ["O", 0.1105, 0.8756, 0.5699], ["Hf", 0.2152, 0.38, 0.3869], ["Hf", 0.2399, 0.3305, 0.5169], ["O", 0.7429, 0.7535, 0.511], ["O", 0.7246, 0.5184, 0.3289], ["Hf", 0.5458, 0.5177, 0.3659], ["O", 0.6131, 0.6859, 0.5976], ["O", 0.4552, 0.0277, 0.6063], ["Al", 0.7116, 0.861, 0.3113], ["Al", 0.8921, 0.9396, 0.7554], ["O", 0.9604, 0.4766, 0.6741], ["Hf", 0.6133, 0.2087, 0.737], ["O", 0.7212, 0.945, 0.6537], ["O", 0.0437, 0.1765, 0.5279], ["O", 0.3577, 0.851, 0.4938], ["O", 0.7456, 0.3754, 0.4351], ["Hf", 0.5722, 0.9807, 0.4654], ["O", 0.3999, 0.7553, 0.7594], ["O", 0.0368, 0.7215, 0.7274], ["Al", 0.878, 0.1536, 0.5049], ["O", 0.2615, 0.2704, 0.4353], ["O", 0.3839, 0.3996, 0.6494], ["O", 0.6635, 0.5892, 0.4365], ["O", 0.9304, 0.4604, 0.5688], ["O", 0.6858, 0.3618, 0.7944], ["Hf", 0.3941, 0.2069, 0.4484], ["O", 0.4337, 0.9254, 0.389], ["Hf", 0.2125, 0.6965, 0.722], ["O", 0.5734, 0.9313, 0.5513], ["Hf", 0.943, 0.6781, 0.3168], ["Hf", 0.0488, 0.989, 0.3783], ["Hf", 0.2555, 0.8498, 0.4237], ["Hf", 0.6216, 0.5473, 0.5297], ["O", 0.7234, 0.1671, 0.5038], ["O", 0.5047, 0.1208, 0.4675], ["Hf", 0.3675, 0.6374, 0.4733], ["O", 0.9222, 0.6152, 0.8224], ["O", 0.4432, 0.2135, 0.725], ["O", 0.98, 0.9525, 0.456], ["O", 0.8399, 0.9593, 0.3649], ["Hf", 0.3587, 0.8342, 0.5848], ["O", 0.8018, 0.8301, 0.2609], ["O", 0.5674, 0.6612, 0.7001], ["Al", 0.5627, 0.0177, 0.3401], ["O", 0.6243, 0.9413, 0.2973], ["O", 0.8298, 0.1102, 0.5801], ["O", 0.1386, 0.7571, 0.3511], ["Hf", 0.786, 0.4324, 0.6262], ["Hf", 0.8803, 0.1614, 0.3711], ["O", 0.7539, 0.5128, 0.7033], ["Hf", 0.0702, 0.0096, 0.528], ["O", 0.5397, 0.3523, 0.4971], ["O", 0.9113, 0.6795, 0.6215], ["Al", 0.9874, 0.4127, 0.2858], ["O", 0.0323, 0.8939, 0.3018], ["O", 0.1949, 0.4414, 0.4659], ["O", 0.2282, 0.0156, 0.411], ["O", 0.813, 0.5647, 0.5169], ["O", 0.5535, 0.0147, 0.7516], ["Hf", 0.8923, 0.5008, 0.7575], ["O", 0.2258, 0.8216, 0.6573], ["O", 0.5112, 0.3255, 0.3848], ["Hf", 0.7428, 0.8103, 0.4314], ["Hf", 0.0657, 0.852, 0.6576], ["O", 0.2207, 0.4273, 0.5822], ["O", 0.0894, 0.5198, 0.7643], ["Al", 0.42, 0.8995, 0.797], ["O", 0.0, 0.9254, 0.7991], ["O", 0.401, 0.5402, 0.4039], ["O", 0.9766, 0.5568, 0.2705], ["O", 0.6399, 0.7191, 0.3534], ["O", 0.2635, 0.1569, 0.5223], ["O", 0.8797, 0.8425, 0.694], ["O", 0.7192, 0.8733, 0.7768], ["O", 0.9175, 0.9403, 0.5864], ["O", 0.3897, 0.6783, 0.555], ["O", 0.6686, 0.294, 0.5674], ["O", 0.1648, 0.6581, 0.574], ["O", 0.0745, 0.1745, 0.3574], ["Hf", 0.4004, 0.5782, 0.6244], ["O", 0.3563, 0.4031, 0.3216], ["Hf", 0.6482, 0.1204, 0.5922], ["O", 0.4307, 0.504, 0.5152], ["Hf", 0.6948, 0.3335, 0.3546], ["O", 0.1295, 0.0673, 0.6618], ["Hf", 0.5713, 0.8364, 0.7116], ["Hf", 0.0295, 0.3241, 0.733], ["O", 0.9458, 0.2393, 0.4404], ["O", 0.5523, 0.7889, 0.4481], ["O", 0.9317, 0.1004, 0.7301], ["O", 0.8948, 0.7598, 0.3883], ["Hf", 0.7218, 0.6519, 0.6649], ["Hf", 0.008, 0.6718, 0.5483], ["H", 0.7883, 0.8361, 0.2222], ["H", 0.0967, 0.3477, 0.2212], ["H", 0.337, 0.3277, 0.2985], ["H", 0.9626, 0.8983, 0.2788], ["H", 0.1091, 0.7809, 0.9179], ["H", 0.4186, 0.9107, 0.8919], ["H", 0.6322, 0.4037, 0.8007], ["H", 0.7053, 0.9039, 0.8117]]}, "structure_after_r2scan": {"lattice_angstrom": [[11.46, 0.0, 0.0], [-5.73, 9.924, 0.0], [0.0, 0.0, 24.37]], "sites_fractional": [["Mo", 0.1541, 0.6838, 0.0693], ["Se", 0.82, 0.35, 0.0007], ["Se", 0.8203, 0.3498, 0.1372], ["Mo", 0.3203, 0.0172, 0.0689], ["Se", 0.9865, 0.682, 0.0013], ["Se", 0.987, 0.6847, 0.1371], ["Mo", 0.1533, 0.1829, 0.0684], ["Se", 0.8201, 0.8494, 0.9998], ["Se", 0.8202, 0.8505, 0.1351], ["Mo", 0.3201, 0.5171, 0.069], ["Se", 0.9871, 0.1841, 1.0], ["Se", 0.9854, 0.1814, 0.1358], ["Mo", 0.4879, 0.8504, 0.0689], ["Se", 0.1538, 0.5173, 0.0008], ["Se", 0.1529, 0.5168, 0.1372], ["Mo", 0.4869, 0.35, 0.0691], ["Se", 0.1547, 0.0176, 0.0], ["Se", 0.1534, 0.0169, 0.1369], ["Mo", 0.6528, 0.6822, 0.0683], ["Se", 0.3206, 0.3506, 0.0007], ["Se", 0.3191, 0.3495, 0.1371], ["Mo", 0.8194, 0.0169, 0.0677], ["Se", 0.4864, 0.6832, 0.0005], ["Se", 0.4875, 0.6835, 0.1371], ["Mo", 0.6536, 0.1832, 0.0689], ["Se", 0.3211, 0.8504, 0.0012], ["Se", 0.3214, 0.8508, 0.1372], ["Mo", 0.8197, 0.5161, 0.0691], ["Se", 0.4869, 0.1836, 0.0007], ["Se", 0.4873, 0.1834, 0.1372], ["Mo", 0.9881, 0.851, 0.0681], ["Se", 0.6532, 0.5155, 0.0005], ["Se", 0.6536, 0.5167, 0.1373], ["Mo", 0.9868, 0.3501, 0.0688], ["Se", 0.6528, 0.017, 1.0], ["Se", 0.6544, 0.0169, 0.137], ["O", 0.0298, 0.319, 0.2416], ["O", 0.2574, 0.8512, 0.7804], ["O", 0.2369, 0.6537, 0.4194], ["O", 0.0186, 0.2777, 0.6511], ["O", 0.0489, 0.7125, 0.4653], ["O", 0.7751, 0.9755, 0.4826], ["O", 0.6601, 0.497, 0.6058], ["O", 0.2396, 0.5591, 0.669], ["O", 0.483, 0.9353, 0.8607], ["Hf", 0.0877, 0.4683, 0.6114], ["Al", 0.1103, 0.5933, 0.3706], ["O", 0.5737, 0.1568, 0.3191], ["Hf", 0.8521, 0.5879, 0.4347], ["O", 0.6934, 0.0663, 0.3937], ["Hf", 0.7215, 0.8765, 0.5624], ["O", 0.7025, 0.2381, 0.6609], ["O", 0.1997, 0.2989, 0.7403], ["O", 0.1157, 0.4585, 0.3395], ["Hf", 0.2999, 0.24, 0.694], ["Al", 0.6565, 0.2768, 0.4917], ["O", 0.1433, 0.8422, 0.8878], ["Hf", 0.9356, 0.0743, 0.6446], ["O", 0.936, 0.5375, 0.3733], ["O", 0.4489, 0.7823, 0.6469], ["O", 0.8493, 0.2892, 0.3239], ["Hf", 0.0712, 0.801, 0.8122], ["O", 0.8492, 0.295, 0.7548], ["O", 0.1122, 0.871, 0.5678], ["Hf", 0.215, 0.3781, 0.3876], ["Hf", 0.2447, 0.3281, 0.5168], ["O", 0.7491, 0.7507, 0.5101], ["O", 0.7223, 0.5152, 0.3281], ["Hf", 0.5458, 0.5131, 0.3657], ["O", 0.6173, 0.6839, 0.5962], ["O", 0.4578, 0.0276, 0.6027], ["Al", 0.7245, 0.8495, 0.3107], ["Al", 0.8967, 0.9368, 0.7532], ["O", 0.9652, 0.4755, 0.6722], ["Hf", 0.6219, 0.2074, 0.7356], ["O", 0.726, 0.9421, 0.6519], ["O", 0.0471, 0.1739, 0.5268], ["O", 0.3623, 0.8456, 0.4909], ["O", 0.7475, 0.3708, 0.4326], ["Hf", 0.5769, 0.9768, 0.4635], ["O", 0.4044, 0.7535, 0.7577], ["O", 0.0408, 0.7181, 0.7258], ["Al", 0.8826, 0.1517, 0.5027], ["O", 0.2644, 0.2677, 0.4347], ["O", 0.3874, 0.3947, 0.6467], ["O", 0.666, 0.5858, 0.4361], ["O", 0.935, 0.4569, 0.5667], ["O", 0.6921, 0.3605, 0.7931], ["Hf", 0.3968, 0.2033, 0.4474], ["O", 0.4406, 0.9178, 0.3852], ["Hf", 0.2171, 0.6944, 0.7203], ["O", 0.5767, 0.9284, 0.5499], ["Hf", 0.9383, 0.679, 0.3132], ["Hf", 0.0555, 0.9882, 0.3783], ["Hf", 0.2624, 0.8469, 0.4196], ["Hf", 0.6257, 0.5443, 0.5283], ["O", 0.7271, 0.1642, 0.5015], ["O", 0.5083, 0.1166, 0.4648], ["Hf", 0.3688, 0.636, 0.4725], ["O", 0.9293, 0.6136, 0.8209], ["O", 0.4515, 0.2132, 0.7232], ["O", 0.9837, 0.9493, 0.4556], ["O", 0.8497, 0.955, 0.363], ["Hf", 0.3627, 0.8324, 0.583], ["O", 0.8065, 0.7809, 0.2691], ["O", 0.5689, 0.6574, 0.698], ["Al", 0.5732, 0.0099, 0.3371], ["O", 0.6473, 0.9407, 0.2951], ["O", 0.8324, 0.1079, 0.5783], ["O", 0.1396, 0.7546, 0.3502], ["Hf", 0.7904, 0.4309, 0.6237], ["Hf", 0.8853, 0.1574, 0.3673], ["O", 0.7579, 0.5101, 0.7017], ["Hf", 0.0749, 0.0075, 0.527], ["O", 0.5431, 0.3491, 0.4951], ["O", 0.9145, 0.6745, 0.6196], ["Al", 0.9893, 0.4122, 0.2851], ["O", 0.057, 0.9016, 0.3018], ["O", 0.197, 0.4382, 0.4668], ["O", 0.2331, 0.0121, 0.4118], ["O", 0.8157, 0.5589, 0.5151], ["O", 0.5577, 0.0122, 0.7493], ["Hf", 0.8972, 0.4995, 0.7559], ["O", 0.2297, 0.8195, 0.6557], ["O", 0.5115, 0.3203, 0.3827], ["Hf", 0.7466, 0.8078, 0.4312], ["Hf", 0.0679, 0.847, 0.6556], ["O", 0.2235, 0.4239, 0.5814], ["O", 0.0934, 0.5166, 0.7625], ["Al", 0.4246, 0.8977, 0.795], ["O", 0.0038, 0.9231, 0.7973], ["O", 0.4027, 0.5356, 0.4053], ["O", 0.9737, 0.5544, 0.2693], ["O", 0.6395, 0.7158, 0.3556], ["O", 0.2682, 0.1552, 0.5218], ["O", 0.8833, 0.8379, 0.6924], ["O", 0.724, 0.8699, 0.7742], ["O", 0.9216, 0.9386, 0.5846], ["O", 0.3922, 0.6753, 0.5542], ["O", 0.6734, 0.2933, 0.5649], ["O", 0.1685, 0.6573, 0.5725], ["O", 0.0799, 0.1721, 0.356], ["Hf", 0.4046, 0.5749, 0.6226], ["O", 0.3551, 0.4026, 0.3214], ["Hf", 0.6513, 0.1193, 0.59], ["O", 0.4343, 0.5012, 0.5162], ["Hf", 0.6951, 0.3296, 0.3523], ["O", 0.1333, 0.0638, 0.6597], ["Hf", 0.5752, 0.8343, 0.7096], ["Hf", 0.0346, 0.3214, 0.7313], ["O", 0.95, 0.234, 0.4371], ["O", 0.5567, 0.7844, 0.4492], ["O", 0.9365, 0.0974, 0.7278], ["O", 0.8993, 0.7583, 0.3863], ["Hf", 0.7241, 0.6478, 0.6636], ["Hf", 0.0113, 0.6681, 0.5455], ["H", 0.8003, 0.7815, 0.2293], ["H", 0.1224, 0.3422, 0.2378], ["H", 0.3342, 0.3266, 0.2982], ["H", 0.0162, 0.9271, 0.273], ["H", 0.1081, 0.7767, 0.9168], ["H", 0.4175, 0.9088, 0.8895], ["H", 0.6379, 0.4011, 0.801], ["H", 0.7045, 0.8797, 0.8118]]}, "definitions": "The barrier for holes is the channel's valence edge less the insulator's, and that for electrons is the insulator's conduction edge less the channel's. By our own rule, the glass's valence edge passes over one filled level for every 20 anions, which in oxides usually puts it 0.2 to 0.7 eV under the highest, and with nitrogen can put it further. Its conduction edge passes over up to as many empty levels that are spread over fewer than ten atoms.", "run_times": ["r²SCAN and HSE06 on the channel in our DFT code, 2 runs (3 to 12 atoms): 10 to 58 s each on 16 vCPUs (AMD EPYC).", "melt, quench and vibrations of the glass with PET-MAD, 6 runs (116 atoms): 1,861 to 2,797 s each on 4 vCPUs (AMD EPYC).", "r²SCAN relaxation of the glass in our DFT code, 6 runs (116 atoms): 190 to 754 s each on 16 vCPUs (AMD EPYC, Intel Xeon).", "levels of the glass in our DFT code, once with HSE06 and twice with dielectric-dependent PBE0, 6 runs (116 atoms): 586 to 992 s each on 16 vCPUs (AMD EPYC, Intel Xeon).", "melt and quench of the film with PET-MAD, 16 runs (128 atoms): 2,129 to 2,770 s each on 4 vCPUs (AMD EPYC).", "relaxation of the sheet on the film with PET-MAD and D3, 16 runs (164 atoms): 419 to 1,686 s each on 4 vCPUs (AMD EPYC).", "r²SCAN+rVV10 relaxation of the stack in our DFT code, 16 runs (164 atoms): 115 to 272 s each on 16 vCPUs (AMD EPYC)."]}